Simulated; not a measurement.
{"formula": "HfTaGa", "space_group": "Ima2", "property": "electric field gradients and quadrupole couplings", "method": {"name": "r²SCAN", "program": "dft", "known_error": "In our tests on 74 crystals, 83 quadrupole couplings of various elements lay typically 10% from the measured ones, and within 25% four times in five, though small ones can be far off."}, "notes": ["The gradients are for atoms at rest. Vzz is the tensor's principal value of largest size. A coupling is the size of eQVzz/h, for the isotope's tabulated quadrupole moment Q (Stone, IAEA, INDC(NDS)-0833, 2021).", "Spin–orbit coupling is left out, which can move the gradients at and beside Hf and Ta. In our tests it moved some heavy elements' by next to nothing, and Bi's in Bi₂Se₃ by over half."], "caution": "Some of these results are doubtful; see the notes after them.", "values": {"sites": {"Hf": {"Vzz_1e21_V_per_m2": -8.16, "asymmetry": 0.19, "isotope": "177Hf", "quadrupole_coupling_size_MHz": 665, "highest_NQR_line_MHz": 142}, "Ta": {"Vzz_1e21_V_per_m2": -10.1, "asymmetry": 0.65, "isotope": "181Ta", "quadrupole_coupling_size_MHz": 774, "highest_NQR_line_MHz": 159}, "Ga": {"Vzz_1e21_V_per_m2": 6.57, "asymmetry": 0.03, "Vzz_axis": "along a (towards a neighbouring Ga)", "isotope": "69Ga", "quadrupole_coupling_size_MHz": 27.2, "highest_NQR_line_MHz": 13.6}}}, "structure": {"cell": {"a": 5.153, "b": 6.475, "c": 6.468}, "sites": [["Hf", "4b", 0.25, 0.153, 0], ["Ta", "4b", 0.25, 0.6559, 0.1908], ["Ga", "4a", 0, 0, 0.3511]], "relaxed_in": "r²SCAN", "starting_structure": "a calculated one from the Open Quantum Materials Database"}, "ground_state": {"method": "r²SCAN", "program": "dft", "energy_above_hull_meV_per_atom": 49, "magnetic_order": "none"}, "notes_on_the_results": {"notes": ["Among the atoms of Ga, Vzz lies along 2 different directions.", "By Löwdin's projections, Ga's p orbital along the axis of Vzz holds 0.75 electrons, and the two across it 0.97 each on average. These counts move charge from anions to cations, so they compare only between sites with like neighbours, and to about 0.03 electron. In our tests such counts followed large changes of a gradient, but not always those of about 10%.", "At Hf and Ta, a coarser mesh of k-points may change the gradient by up to a quarter, or by 0.04 × 10²¹ V/m² where it is small."]}, "run_times": {"this_property": ["r²SCAN single point with electric field gradients, 2 runs (6 atoms): 21 s (2,048 k-points) and 37 s (4,000 k-points) on 16 vCPUs (AMD EPYC).", "r²SCAN single point (6 atoms, 864 k-points): 56 s on 4 vCPUs (Intel Xeon).", "Together these used 19 vCPU-minutes."]}}